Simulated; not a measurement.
{"formula": "CoCO3", "space_group": "R-3c", "property": "relaxed structure and ground state", "method": {"name": "PBE+D3", "program": "dft", "in_general": "The crystal is relaxed with density functional theory in a plane-wave PAW code, using PBE+D3, with spin. That is PBE, a GGA functional, with the D3(BJ) correction for dispersion forces. DFT starts from a learned potential's guess (PET-MAD or PET-OMat) where that lies near the starting structure, and from the starting structure too where the guess goes far. A few collinear magnetic orders are tried wherever a moment survives, and the relaxation keeps the starting symmetry unless such an order lowers it. All this is at 0 K, for perfectly ordered crystals, without zero-point energy, spin–orbit coupling or a Hubbard U."}, "caution": "Some of these results are doubtful; see the notes after them.", "values": {"volume_Å3_per_atom": 9.34, "density_g_per_cm3": 4.23, "formation_energy_eV_per_atom": -1.125, "band_gap_eV": 0.47, "least_direct_gap_eV": 0.61, "magnetic_order": "antiferromagnetic", "net_spin_moment_μB_per_formula_unit": 0.0, "largest_atomic_spin_moment_μB": 2.47}, "structure": {"cell": {"a": 4.669, "c": 14.835}, "sites": [["Co", "6b", 0, 0, 0], ["C", "6a", 0, 0, 0.25], ["O", "18e", 0.277, 0, 0.25]], "relaxed_in": "PBE+D3", "starting_structure": "a measured one from the Crystallography Open Database", "before_relaxation": {"space_group": "R-3c", "cell": {"a": 4.662, "c": 14.963}, "sites": [["Co", "6b", 0, 0, 0], ["C", "6a", 0, 0, 0.25], ["O", "18e", 0.2766, 0, 0.25]]}}, "measured": ["Measured at an unlisted temperature: a = 4.662 Å and c = 14.963 Å (Pertlik, Acta Crystallographica C, 1986; COD 9007713). The relaxed volume is 0.6% smaller. In the measured cell, the relaxed fractional coordinates put every atom within 0.01 Å of its measured place."], "notes_on_the_results": {"notes": ["Relaxed CoCO₃: space group R-3c, 10 atoms in the primitive cell, 9.34 Å³ per atom, 4.23 g/cm³", "Neighbours: Co has 6 O at 2.10 Å [CoO₆ octahedron]. C has 3 O at 1.29 Å. O has 1 C at 1.29 Å and 2 Co at 2.10 Å. The shortest Co–Co distance is 3.66 Å.", "Formation energy: −1.125 eV per atom, from ferromagnetic hcp Co (space group P6_3/mmc), graphite (space group P6_3/mmc) and O₂ molecules.", "D3's coefficients for Co aren't steady in this crystal. As its lengths go from 85% to 102%, their change moves D3's energy by 20 meV per atom, by the program s-dftd3. In our tests of HSE06+D3, crystals in which it moved by over 8 meV per atom typically came out 2% larger in volume than in r²SCAN+rVV10, and others 3% smaller. So this cell and its energy may be false.", "Magnetism: antiferromagnetic, with no net moment. Spins are opposed in all of the Co–Co pairs at 3.66 Å and in none at 4.67 Å. The spins form alternating (001) layers, 2.5 Å apart. The moments within atomic spheres, whose radii are about 0.4 of each atom's shortest bond and so grow with it, are Co ±2.47 μB.", "This is the lowest state found from seven collinear starts. On the structure relaxed from parallel spins, rougher runs with fewer k-points give the states these energies in meV per Co, by the share of Co–Co pairs that are opposed: this order (all at 3.66 Å and none at 4.67 Å), −22; 1/3 at 3.66 Å and 2/3 at 4.67 Å, −14.2; half at 3.66 Å and 2/3 at 4.67 Å, −13.5; 2/3 at 3.66 Å and 2/3 at 4.67 Å, −12.9; parallel, 0. With the full k-points, and relaxed only where that promised a gain, this state lies 22 meV per Co below parallel spins. Relaxing this order promised next to no gain, so its structure is the one to which the parallel start relaxed. The list leaves out further states, from −11.5 up.", "Band gap (PBE+D3): 0.47 eV, indirect, from a point near k = (0.08, 0.37, 0.92) to the zone-boundary point k = (0, 0, 1.5). The least direct gap is 0.61 eV, at the zone-boundary point k = (0, 0, 1.5). Here k is in the reciprocal axes of the conventional cell."], "on_the_method": {"caveats": ["D3's coefficients for Co aren't steady in this crystal. As its lengths go from 85% to 102%, their change moves D3's energy by 20 meV per atom, by the program s-dftd3. In our tests of HSE06+D3, crystals in which it moved by over 8 meV per atom typically came out 2% larger in volume than in r²SCAN+rVV10, and others 3% smaller. So this cell and its energy may be false.", "D3's coefficients change steeply with this crystal's size, which may have given it a false cell, energy, modulus or magnetic order."]}}, "run_times": {"this_calculation": ["PBE+D3 single point, 12 runs: from 2 s (10 atoms, 162 k-points, light settings) to 38 s (20 atoms, 100 k-points, spin-polarised, light settings) on 4 vCPUs, summing to 2.7 min.", "PBE+D3 relaxation (10 atoms, 200 k-points, spin-polarised, 5 steps): 52 s on 4 vCPUs (Intel Xeon).", "PBE+D3 single point with band energies (10 atoms, 448 k-points, bands at 271 k-points, spin-polarised): 11 s on 16 vCPUs (AMD EPYC).", "PBE+D3 single point with band energies (10 atoms, 448 k-points, bands at 22 k-points, spin-polarised): 24 s on 4 vCPUs (Intel Xeon).", "s-dftd3, D3 dispersion energies at several volumes (10 atoms): 1 s on 4 vCPUs (AMD EPYC).", "Together these used 19 vCPU-minutes."]}}